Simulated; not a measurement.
{"formula": "Cu2InAlTe4", "space_group": "I-4", "property": "refractive index and optical absorption", "method": {"name": "r²SCAN+rVV10 by independent particles, moved to HSE06's gap, without excitons, local fields, phonons or spin–orbit coupling", "program": "dft", "known_error": "In our tests on 54 crystals with direct gaps over 1.2 eV, it missed the refractive index measured below the gap by 3% on average, while Abbe numbers were about a quarter too high, and absorption near the edge was often only half the measured."}, "notes": ["The onsets share the error of HSE06's gap. In our tests on 80 compounds of Cu or Ag, HSE06 missed the measured gap by 0.35 eV on average, and was usually too narrow.", "The remaining notes are on the crystal's structure and ground state.", "r²SCAN+rVV10 puts Cu's and Ag's filled d levels too high, so such a compound's gap is typically 0.6 to 1.1 eV too narrow, and can close.", "With spin–orbit coupling a gap in r²SCAN+rVV10 is usually too narrow, so it needn't be nearer the real one than the gap without."], "caution": "Some of these results are doubtful; see the notes after them.", "structure": {"cell": {"a": 6.106, "c": 12.182}, "sites": [["Cu", "2a", 0, 0, 0], ["Cu", "2c", 0, 0.5, 0.25], ["In", "2b", 0, 0, 0.5], ["Al", "2d", 0, 0.5, 0.75], ["Te", "8g", 0.2286, 0.2372, 0.1304]], "relaxed_in": "r²SCAN+rVV10", "starting_structure": "a calculated one, made by putting other elements into a structure from the Materials Project or the Crystallography Open Database and relaxing it with the learned potential PET-OMat"}, "values": {"refractive_index_at_long_wavelengths": 3.0, "electronic_permittivity": 9.01, "refractive_index_at_589_nm": 3.62, "birefringence_at_long_wavelengths": 0.039, "birefringence_at_589_nm": 0.005, "abbe_number": null, "onset_of_direct_absorption_at_1_per_μm_eV": 1.58, "onset_above_band_gap_eV": 0.03, "onset_of_direct_absorption_at_10_per_μm_eV": 2.27, "direct_absorption_at_589_nm_per_μm": 5.7, "efficiency_of_an_ideal_solar_cell_0.5_μm_thick_by_direct_absorption_percent": 29.5}, "ground_state": {"method": "r²SCAN+rVV10", "program": "dft", "energy_above_hull_meV_per_atom": 3, "magnetic_order": "none"}, "notes_on_the_results": {"notes": ["Every transition is moved up by 0.57 eV, which makes the least direct gap 1.55 eV, as in HSE06. That is also its band gap.", "The transition across r²SCAN+rVV10's least direct gap, at Γ, is allowed: its Kane energy 2|p|²/m is 7.8 eV, as a mean over polarisations (8.3 across c and 6.8 along c). That is summed over the 3 transitions within about 0.03 eV of the lowest.", "The polarisations' onsets lie close together: their spread, from where one reaches 1 per μm to where all do, is 0.04 eV.", "Up to 9 eV, the mean ε₂, smoothed, has peaks of 8.6 at 2.6 eV, 11 at 4.3 eV and 13 at 5.0 eV.", "Light of 589 nm lies above the direct gap, so the index there is the real part of a complex one, which we haven't tested and which can change fast with the wavelength. The mean index rises by 0.3629 from 656 to 486 nm, for an Abbe number of 7.2, which doesn't count, since the crystal absorbs at or near those wavelengths.", "Sunlight (AM1.5G) offers 27.3 mA/cm² above the band gap of 1.55 eV, of which a film 500 nm thick on a mirror, with no reflection at its front, absorbs 25.6. With only the radiative loss of a perfect absorber with that gap, a film's efficiency would be 29.5%.", "Spin–orbit coupling, which is left out, narrows the least direct gap by 0.24 eV, and may move the onsets by as much. The absorption at 589 nm could then be much stronger."]}, "run_times": {"this_property": ["HSE06 single point with band energies (8 atoms, 75 k-points, bands at 2 k-points): 98 s on 16 vCPUs (AMD EPYC).", "r²SCAN+rVV10 single point with independent-particle optics, 2 runs (8 atoms, 128 k-points): 48 s (1 k-point for the optics, 13 empty bands) and 3.5 min (41 empty bands) on 4 vCPUs (Intel Xeon).", "Together these used 44 vCPU-minutes."]}}